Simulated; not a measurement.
{"reaction": "ZrMe(NMe2)3 → Zr(NMe2)3 + Me", "what": "Loss of Me from tris(dimethylamido)(methyl)zirconium as a radical, in the gas", "ligands": {"Me": "methyl", "NMe2": "dimethylamido"}, "about": "Each species is calculated as one uncharged molecule in vacuum, in its lowest form found, whatever its form in a real solid, liquid or vapour. Molecules are chosen to fill series, and some have never been made.", "series": ["Loss of Me from MMe(NMe2)3 as a radical, in the gas", "Loss of X from Zr(NMe2)3X as a radical, in the gas", "Loss of Me from ZrMeZ3 as a radical, in the gas"], "method": {"program": "The DFT code, in Gaussian basis sets, with all electrons and scalar relativity (X2C).", "structures": "Shapes, conformers and spins were searched with the learned potential OrbMol-v2. The lowest few of each spin were then relaxed in PBE0-D3(BJ), which also gave the harmonic vibrations. That used x2c-TZVPPall on C and H, and the energies' basis on other atoms.", "energies": "Single points on those structures, each with a search for lower electronic states, in x2c-TZVPPall (quadruple zeta from K on) with added diffuse functions, and with no counterpoise correction. Open shells are unrestricted, and so is a singlet where that lowers it. Each species has the spin that is lowest in ωB97M-V, which is the main method. ωB97M(2) is a double hybrid. Its second-order term can fail badly for a partly filled d shell, above all in the first row.", "CCSD(T)": "On restricted Hartree–Fock orbitals, in x2c-TZVPPall, plus MP2's change on going to x2c-QZVPPall with added diffuse functions. Hf to Hg instead have cc-pwCVTZ-PP and cc-pwCVQZ-PP, with core potentials. The valence is correlated, with any shells just under it, and the rest is frozen. It isn't extrapolated to a complete basis.", "thermal_terms": "An ideal gas at 1 bar, of rigid rotors with PBE0-D3(BJ)'s unscaled harmonic vibrations. The entropy of modes under about 100 cm⁻¹ is damped by Grimme's formula. Only one conformer counts, so entropies and free energies of floppy molecules are rough. All the methods share these terms, and the spin–orbit shift.", "charges_and_bond_orders": "Intrinsic charges and spin populations come from the DFT code's own form of intrinsic atomic orbitals, and bond orders are Wiberg–Mayer indices in similar orbitals.", "spin_orbit_coupling": "Its shift is that of self-consistent two-component PBE0, in a triple-zeta basis with spin–orbit core potentials on heavy atoms. A light degenerate radical has its first-order lowering instead, and a free F, Cl or Br atom has its hydride's shift plus that lowering (an atom's from the DFT code's built-in PBE atom)."}, "check_against_measurements": "This reaction counts as unchecked, as the check had too few cases like it. On 30 measured transition metals' bond enthalpies (nearly all to F, Cl or methyl, and none of them to Zr or Hf), ωB97M-V is off by a mean of 18 kJ/mol (4.8%), and passes the marks that were set beforehand.", "check_of_the_search": "Of 139 random reactions that were searched again, with 2.5 times the effort and other random starts, 0 of 263 species and 2 of 32 saddles came out over 4 kJ/mol lower. The largest fall in a barrier was 41 kJ/mol (13%). The reaction enthalpies moved by a mean of 0.1 kJ/mol (0.04%). That leaves out 1 whose repeat hadn't ended.", "products_less_reactants": {"enthalpy_at_298_K_kJ_per_mol": {"ωB97M-V": 314.2, "PBE0-D3(BJ)": 297.9, "r²SCAN-D4": 284.3, "ωB97M(2)": 310.4, "CCSD(T)": 305.8}, "agreement": "The 5 values agree on its sign. They span 30 kJ/mol, or 10% of ωB97M-V's.", "its_parts_kJ_per_mol": {"ωB97M-V electronic energy": 322.6, "spin–orbit shift": 0.0, "PBE0-D3(BJ) zero-point energy": -11.6, "heating to 298 K": 3.3}, "PBE0-D3(BJ)_entropy_at_298_K_J_per_mol_K": 151, "ωB97M-V_Gibbs_energy_at_1_bar_kJ_per_mol": {"298 K": 269, "500 K": 238, "700 K": 206}, "D3(BJ)_dispersion's_part_of_PBE0's_value_kJ_per_mol": 12.3}, "the_broken_bond_in_PBE0-D3(BJ)": {"ligand": "Me", "distances_Å": {"Zr–C": 2.263}, "bond_order": 0.79, "relaxed_force_constant_N_per_m": 165, "ligand's_intrinsic_charge_e": -0.45, "ligand's_Bader_charge_e": -0.6, "electronic_energy_to_part_the_unrelaxed_fragments_kJ_per_mol": 358, "their_relaxation_afterwards_kJ_per_mol": {"the rest": -11, "the ligand": -40}}, "ceilings_on_the_rate": {"method": "A rough ceiling, as no path was searched: the equilibrium constant, times the rate at which the two products would rejoin if every collision of hard spheres 5 Å across did so, and at most kT/h. A barrier to rejoining, a change of spin or the need to line up makes the real rate lower, perhaps by powers of ten. It's the forward rate alone, in the high-pressure limit, so a small molecule at a reactor's pressure can be far slower, and a surface far faster. The rates aren't checked against measurements, and an error of 10 kJ/mol changes one 8-fold at 300 °C. The methods share their entropies, whose error can be tenfold too, and isn't in the spread.", "200 °C": {"log10_of_the_rate_per_s": {"ωB97M-V": -16.7, "PBE0-D3(BJ)": -14.9, "r²SCAN-D4": -13.4, "ωB97M(2)": -16.3, "CCSD(T)": -15.8}, "spread_across_methods_in_powers_of_ten": 3.3, "in_ωB97M-V": {"set_by": "the products' parting", "ΔH_kJ_per_mol": 313, "log10_of_the_prefactor_of_exp(−ΔH/RT)_per_s": 17.9}}, "300 °C": {"log10_of_the_rate_per_s": {"ωB97M-V": -10.6, "PBE0-D3(BJ)": -9.2, "r²SCAN-D4": -7.9, "ωB97M(2)": -10.3, "CCSD(T)": -9.9}, "spread_across_methods_in_powers_of_ten": 2.7, "in_ωB97M-V": {"set_by": "the products' parting", "ΔH_kJ_per_mol": 312, "log10_of_the_prefactor_of_exp(−ΔH/RT)_per_s": 17.8}}, "400 °C": {"log10_of_the_rate_per_s": {"ωB97M-V": -6.4, "PBE0-D3(BJ)": -5.1, "r²SCAN-D4": -4.1, "ωB97M(2)": -6.1, "CCSD(T)": -5.8}, "spread_across_methods_in_powers_of_ten": 2.3, "in_ωB97M-V": {"set_by": "the products' parting", "ΔH_kJ_per_mol": 311, "log10_of_the_prefactor_of_exp(−ΔH/RT)_per_s": 17.7}}}, "species": [{"species": "ZrMe(NMe2)3", "name": "tris(dimethylamido)(methyl)zirconium", "formula": "C7H21N3Zr", "spin": "singlet", "starts_relaxed": {"by the learned potential": 32, "by DFT, until clearly higher": 1}, "in_PBE0-D3(BJ)": {"bonds_to_the_centre": [{"ligand": "Me", "count": 1, "distances_Å": {"Zr–C": 2.263}, "bond_order": 0.79, "relaxed_force_constant_N_per_m": 165, "ligand's_intrinsic_charge_e": -0.45}, {"ligand": "NMe2", "count": 3, "distances_Å": {"Zr–N": 2.035}, "bond_order": 1.0, "relaxed_force_constant_N_per_m": 289, "ligand's_intrinsic_charge_e": -0.31}], "angles_degrees": {"C–Zr–N": [106], "N–Zr–N": [112, 113]}, "centre's_charge_e": {"intrinsic": 1.37, "Bader": 2.33}, "dipole_moment_D": 1.52, "highest_filled_level_eV": -6.0, "orbital_gap_eV": 5.67, "zero_point_energy_kJ_per_mol": 729.2, "entropy_at_298_K_J_per_mol_K": 570, "strongest_harmonic_infrared_bands_[cm⁻¹,km/mol]": [[559, 170], [979, 376], [1292, 167], [2968, 617], [3005, 269]], "atoms_Å": "Zr 0.000 0.000 0.000; C -1.234 -1.540 1.107; H -2.036 -1.951 0.482; H -0.623 -2.387 1.442; H -1.709 -1.115 1.999; C -0.530 -1.233 -2.599; N 0.577 -0.876 -1.744; C 1.849 -1.272 -2.282; H -0.469 -0.742 -3.581; H -1.486 -0.933 -2.149; H -0.588 -2.317 -2.770; H 2.657 -0.989 -1.605; H 2.047 -0.792 -3.251; H 1.907 -2.359 -2.442; C 2.436 -0.687 1.463; N 1.576 0.443 1.208; C 1.989 1.629 1.906; H 2.083 -1.579 0.928; H 2.468 -0.951 2.530; H 3.469 -0.503 1.133; H 2.002 1.480 2.996; H 1.312 2.458 1.690; H 3.001 1.942 1.611; C -1.777 2.215 -1.472; N -1.221 1.600 -0.299; C -1.670 2.217 0.926; H -1.414 1.718 -2.374; H -1.500 3.276 -1.545; H -2.875 2.166 -1.478; H -2.762 2.166 1.038; H -1.239 1.713 1.801; H -1.378 3.275 0.988"}}, {"species": "Zr(NMe2)3", "name": "tris(dimethylamido)zirconium", "formula": "C6H18N3Zr", "spin": "doublet", "⟨S²⟩_in_ωB97M-V": 0.752, "starts_relaxed": {"by the learned potential": 32, "by DFT, until clearly higher": 1}, "in_PBE0-D3(BJ)": {"bonds_to_the_centre": [{"ligand": "NMe2", "count": 3, "distances_Å": {"Zr–N": 2.038}, "bond_order": 1.01, "relaxed_force_constant_N_per_m": 280, "ligand's_intrinsic_charge_e": -0.32}], "angles_degrees": {"N–Zr–N": [120]}, "centre's_charge_e": {"intrinsic": 0.97, "Bader": 1.82}, "centre's_intrinsic_spin_population": 1.06, "dipole_moment_D": 0.15, "highest_filled_level_eV": -3.89, "orbital_gap_eV": 3.01, "zero_point_energy_kJ_per_mol": 639.4, "entropy_at_298_K_J_per_mol_K": 526, "strongest_harmonic_infrared_bands_[cm⁻¹,km/mol]": [[549, 135], [982, 383], [1288, 153], [2968, 727], [3006, 228]], "atoms_Å": "Zr 0.000 0.000 0.000; C 1.768 2.464 -0.883; N 0.737 1.900 -0.054; C 0.171 2.877 0.843; H 2.158 1.722 -1.584; H 1.389 3.305 -1.481; H 2.613 2.841 -0.289; H 0.935 3.313 1.503; H -0.584 2.424 1.495; H -0.311 3.705 0.303; C -2.217 -1.719 1.071; N -1.838 -0.353 0.808; C -2.877 0.574 1.168; H -1.401 -2.409 0.830; H -3.095 -2.025 0.484; H -2.457 -1.877 2.132; H -3.108 0.536 2.243; H -2.591 1.600 0.924; H -3.810 0.362 0.627; C 2.380 -1.300 -1.291; N 0.989 -1.499 -0.965; C 0.509 -2.780 -1.409; H 2.557 -1.315 -2.376; H 3.017 -2.074 -0.840; H 2.740 -0.338 -0.911; H -0.555 -2.899 -1.192; H 0.632 -2.901 -2.495; H 1.046 -3.610 -0.926"}}, {"species": "Me", "name": "methyl radical", "formula": "CH3", "smiles": "[CH3]", "spin": "doublet", "⟨S²⟩_in_ωB97M-V": 0.753}], "run_times": ["search over shapes, conformers and spins, with the learned potential OrbMol-v2, 3 runs (4 to 32 atoms): 14 to 330 s each on 4 vCPUs (AMD EPYC).", "PBE0-D3(BJ) relaxations and vibrations, in the DFT code, 2 runs (28 to 32 atoms): 232 to 262 s each on 16 vCPUs (AMD EPYC).", "single points in four functionals, with PBE0's charges and bond orders, in the DFT code, 2 runs (28 to 32 atoms): 123 to 202 s each on 16 vCPUs (AMD EPYC).", "PBE0-D3(BJ) relaxations and vibrations, in the DFT code (4 atoms): 14 s on 4 vCPUs (Intel Xeon).", "single points in four functionals, with PBE0's charges and bond orders, in the DFT code (4 atoms): 15 s on 4 vCPUs (AMD EPYC).", "PBE0 single points without and with spin–orbit coupling, in the DFT code, 2 runs (28 to 32 atoms): 38 to 133 s each on 8 vCPUs (AMD EPYC).", "CCSD(T) in a triple-zeta basis, and MP2 in a quadruple-zeta one, in the DFT code, 2 runs (28 to 32 atoms): 66 to 113 s each on one H200.", "PBE0 single points without and with spin–orbit coupling, in the DFT code (4 atoms): 3 s on 4 vCPUs (AMD EPYC).", "CCSD(T) in a triple-zeta basis, and MP2 in a quadruple-zeta one, in the DFT code (4 atoms): 4 s on 4 vCPUs (AMD EPYC).", "PBE0-D3(BJ) single points of the two unrelaxed fragments, in the DFT code (28 atoms): 35 s on 8 vCPUs (AMD EPYC)."]}